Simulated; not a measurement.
{"material": "amorphous SiO₂/largely crystalline HfO₂ with an oxide layer of 75% Sr and 25% Nb", "family": "dipole layers between amorphous silica and largely crystalline hafnia", "design": {"dopant": "Nb", "codopant": "Sr", "share": 75}, "added_cations_1e14_per_cm2": {"Nb": 1.81, "Sr": 5.44}, "method": "Learned potentials made this structure. NEP89 quenched the two films, and PET-MAD relaxed them, and then, with every mass set to 25 u, melted the middle of the stack at 5000 K, held it at 3200 K for 4.5 ps, cooled it to 1400 K in 9 ps and then to 100 K, and relaxed it. r²SCAN at 500 eV (PAW, Γ point, dipole correction) then relaxed it for up to 12 steps, towards 0.12 eV/Å. Atoms tagged 0 stayed where the potentials put them, and those tagged 2 moved as one body. The undoped stacks' and crystalline oxides' values were calculated beforehand in the DFT code, with the same PAW files. A threshold shift is the vacuum step of a blank, which is the same stack with a layer of HfO₂, less this stack's.", "check_against_measurements": "This method missed its check: for six elements, differences between mean shifts were 0.32 V off, where 0.25 was allowed and predicting no change gives 0.44. That supports a large change's direction, and not its size. The other quantities are unchecked. No measured shift was compared for Nb. Measured with Sr alone, in other stacks: the most negative of five caps of unknown dose (Kirsch et al., Applied Physics Letters, 2008), whose shifts were 0.25 to 0.6 V in size (Sivasubramani et al., VLSI Symposium 2007).", "limits": "There is no silicon channel, gate metal or fixed charge, and the layer was put at the interface by hand. The potentials have no explicit long-range electrostatics. PET-MAD's energies favour large dipoles more than r²SCAN's do, so it probably exaggerates differences between layers. The slab's free faces can set its gap. The melt's height is fixed by an assumed volume for each oxide, which the added thickness mostly repeats.", "note": "This is one small glass. Its step scatters from glass to glass by 0.6 to 1.2 V, depending on the layer, so only the mean of many is a prediction. A state's shares are as the DFT code divides it among the atoms, and another division would give other shares.", "zero_of_the_shifts": "The blank only adds HfO₂ to HfO₂, which should shift nothing, yet its vacuum step lies 0.26 ± 0.05 V from that of the stack with no layer, for an unknown cause. So the zero of these shifts is unsure by about that much, and those from the blank were mostly more negative than the measured ones.", "threshold_shift_of_all_cells_V": {"mean": -0.974, "standard_error": 0.083, "cells": 128, "mean_from_the_stack_with_no_layer": -0.709}, "r2SCAN": {"vacuum_step_hafnia_less_silica_eV": -0.26, "slab_gap_eV": 3.874, "highest_filled_state_shares": {"O": 0.94, "Si": 0.03, "Hf": 0.0, "Nb": 0.0, "Sr": 0.03}, "lowest_empty_state_shares": {"O": 0.37, "Si": 0.01, "Hf": 0.03, "Nb": 0.58, "Sr": 0.02}, "threshold_shift_V": -0.287, "largest_force_left_eV_per_angstrom": 0.368, "dopants": {"Nb": {"effective_coordination_number": 3.83, "oxygen_bond_angstrom": 1.863, "share_of_its_oxygens_on_Si": 0.25, "share_of_its_oxygens_on_Hf": 0.5}, "Sr": {"effective_coordination_number": 5.21, "oxygen_bond_angstrom": 2.529, "share_of_its_oxygens_on_Si": 0.68, "share_of_its_oxygens_on_Hf": 0.28}}, "Si_O_Si_bridges": 42, "oxygens_on_one_Si": 12, "O_O_bonds": 0}, "structure_from_the_learned_potentials": {"cell_angstrom": [10.5, 10.5, 29.0], "elements": "O O Si Si O O O O O Si O O O Si Si Si O O Si O Si O O Si O Si O Si O O O O O O O Si Si O Si O Si Si Si O O O Si Si O Si O O O O Si O O Si O O O O O O Si O O O O O Si O Hf O O O O Hf Hf Hf O O O O O Hf O Hf O Hf O O O O Hf Hf O O Hf O O O Hf Hf Hf O O O O Hf O O Hf O O Hf Hf O O O O O O O O Hf O Hf O O O O Hf O O O Hf Hf O Hf O O Hf O O Nb O O O Nb Sr O O O Sr O O Sr O Sr Sr O Sr", "tags": "0101110001010011111010110011101101100000001000010100000110111011010100112212122211112121211122221212111212221122211211221221111211121221222112121111111111111111111", "positions_angstrom": [[4.548, 9.423, 6.125], [9.818, 3.436, 9.218], [1.286, 8.733, 8.734], [0.546, 2.469, 9.684], [5.382, 0.388, 12.918], [3.319, 0.924, 10.357], [8.358, 1.677, 8.296], [8.595, 7.397, 7.589], [8.01, 4.345, 7.401], [4.474, 6.586, 10.138], [7.079, 8.586, 5.636], [0.487, 1.174, 10.69], [4.397, 6.359, 8.512], [4.321, 5.8, 7.016], [6.911, 0.8, 12.818], [8.634, 9.001, 16.523], [8.856, 8.686, 9.944], [3.752, 5.67, 14.01], [7.465, 6.21, 10.828], [0.946, 1.65, 8.278], [9.336, 7.406, 9.021], [2.76, 8.645, 8.047], [5.812, 1.022, 9.466], [6.199, 3.439, 11.581], [8.089, 6.135, 5.41], [7.242, 4.876, 6.056], [7.699, 10.038, 11.986], [4.395, 1.891, 9.608], [7.718, 1.126, 14.198], [6.336, 0.711, 5.154], [3.68, 7.868, 10.622], [1.048, 5.245, 12.648], [6.229, 2.314, 7.193], [7.668, 10.351, 16.529], [3.0, 3.478, 12.684], [0.662, 1.818, 6.667], [0.393, 9.435, 6.06], [3.767, 2.085, 8.127], [6.037, 2.273, 5.595], [2.039, 2.406, 6.091], [8.977, 3.139, 7.865], [6.831, 1.205, 8.194], [1.87, 0.313, 10.967], [0.237, 0.528, 5.761], [6.647, 10.227, 7.573], [4.456, 2.57, 5.454], [3.451, 2.866, 6.71], [8.675, 8.725, 11.605], [1.895, 8.942, 5.618], [1.381, 3.717, 12.291], [9.952, 2.892, 6.582], [6.951, 3.549, 5.084], [3.434, 4.455, 6.992], [9.718, 8.455, 5.466], [8.378, 7.651, 6.002], [5.021, 3.127, 10.447], [1.431, 3.464, 10.615], [3.227, 8.516, 6.473], [10.048, 8.845, 12.336], [0.662, 2.652, 13.249], [2.096, 0.054, 12.496], [3.613, 6.975, 6.145], [5.466, 3.964, 12.928], [4.066, 5.446, 11.238], [6.135, 9.835, 6.075], [8.725, 6.132, 9.806], [0.512, 7.299, 8.911], [6.096, 6.899, 10.269], [0.296, 9.447, 7.673], [5.799, 5.492, 6.45], [4.02, 4.759, 12.744], [1.509, 9.435, 10.151], [1.489, 0.093, 22.386], [5.324, 8.848, 21.907], [9.031, 9.026, 18.134], [0.12, 0.097, 23.859], [1.23, 7.127, 20.203], [9.326, 1.843, 23.487], [1.488, 7.094, 22.385], [9.326, 8.842, 23.489], [6.405, 5.34, 18.164], [7.592, 3.379, 16.346], [3.961, 0.104, 20.023], [6.451, 0.22, 20.289], [5.369, 7.096, 23.865], [7.689, 7.012, 18.487], [8.181, 0.093, 23.915], [5.07, 5.341, 19.756], [2.601, 1.843, 22.103], [10.355, 5.324, 19.754], [1.191, 1.834, 18.276], [3.715, 1.775, 18.171], [0.121, 7.096, 23.86], [8.18, 3.594, 23.914], [4.073, 8.842, 23.49], [6.737, 7.094, 22.392], [1.195, 5.289, 18.259], [0.074, 5.349, 21.902], [2.528, 0.137, 18.508], [7.849, 1.844, 22.103], [3.625, 8.81, 18.287], [9.225, 0.065, 20.12], [7.819, 3.632, 18.536], [1.488, 3.594, 22.386], [5.016, 8.81, 19.804], [8.18, 7.093, 23.916], [5.369, 0.095, 23.864], [7.85, 5.344, 22.102], [2.731, 3.633, 16.328], [5.035, 1.851, 19.733], [7.851, 8.843, 22.103], [5.369, 3.595, 23.866], [4.073, 5.343, 23.492], [9.962, 9.329, 15.652], [1.211, 3.584, 20.228], [4.074, 1.842, 23.492], [7.725, 0.113, 18.756], [6.525, 8.842, 18.499], [0.074, 8.848, 21.903], [5.323, 5.348, 21.908], [3.95, 7.048, 20.066], [0.12, 3.595, 23.858], [2.928, 3.594, 23.914], [8.927, 5.305, 18.208], [5.311, 2.095, 15.447], [10.369, 1.877, 19.787], [6.485, 6.977, 20.23], [6.738, 0.092, 22.392], [1.659, 8.532, 14.245], [9.211, 7.153, 19.871], [3.756, 5.433, 18.127], [2.929, 0.093, 23.914], [2.505, 7.037, 18.549], [0.074, 1.848, 21.901], [2.602, 8.844, 22.099], [1.264, 0.067, 20.209], [9.325, 5.343, 23.488], [6.737, 3.594, 22.392], [5.322, 1.849, 21.908], [2.487, 3.532, 18.311], [2.065, 7.158, 16.487], [2.928, 7.093, 23.913], [10.382, 8.866, 19.795], [2.601, 5.344, 22.101], [1.11, 8.902, 18.172], [1.396, 8.846, 15.976], [2.354, 10.422, 16.272], [3.952, 3.597, 19.88], [7.87, 7.318, 11.969], [6.944, 1.712, 16.012], [5.293, 9.493, 10.952], [9.211, 3.612, 20.034], [7.169, 4.66, 11.145], [7.1, 2.126, 11.849], [1.648, 7.543, 12.09], [6.395, 1.696, 18.054], [7.952, 7.564, 16.433], [1.392, 5.166, 15.196], [8.872, 1.828, 18.311], [4.947, 4.708, 16.027], [3.274, 1.4, 14.279], [6.495, 3.542, 20.136], [10.263, 0.444, 13.5]]}, "structure_after_r2SCAN": {"cell_angstrom": [10.5, 10.5, 29.0], "elements": "O O Si Si O O O O O Si O O O Si Si Si O O Si O Si O O Si O Si O Si O O O O O O O Si Si O Si O Si Si Si O O O Si Si O Si O O O O Si O O Si O O O O O O Si O O O O O Si O Hf O O O O Hf Hf Hf O O O O O Hf O Hf O Hf O O O O Hf Hf O O Hf O O O Hf Hf Hf O O O O Hf O O Hf O O Hf Hf O O O O O O O O Hf O Hf O O O O Hf O O O Hf Hf O Hf O O Hf O O Nb O O O Nb Sr O O O Sr O O Sr O Sr Sr O Sr", "tags": "0101110001010011111010110011101101100000001000010100000110111011010100112212122211112121211122221212111212221122211211221221111211121221222112121111111111111111111", "positions_angstrom": [[4.548, 9.423, 6.125], [9.818, 3.45, 9.208], [1.286, 8.733, 8.734], [0.579, 2.529, 9.67], [5.624, 0.738, 12.853], [3.338, 0.954, 10.354], [8.358, 1.677, 8.296], [8.595, 7.397, 7.589], [8.01, 4.345, 7.401], [4.454, 6.625, 10.11], [7.079, 8.586, 5.636], [0.545, 1.264, 10.71], [4.397, 6.359, 8.512], [4.321, 5.8, 7.016], [7.155, 0.906, 12.47], [10.047, 8.831, 15.949], [9.005, 8.72, 9.919], [4.091, 5.683, 13.804], [7.431, 6.341, 10.8], [0.946, 1.65, 8.278], [9.356, 7.419, 9.007], [2.76, 8.645, 8.047], [5.816, 0.965, 9.452], [6.288, 3.454, 11.401], [8.089, 6.135, 5.41], [7.242, 4.876, 6.056], [7.559, 10.03, 11.65], [4.442, 1.85, 9.573], [8.174, 1.052, 13.709], [6.336, 0.711, 5.154], [3.506, 7.782, 10.612], [1.297, 5.436, 12.568], [6.229, 2.314, 7.193], [9.225, 10.272, 15.834], [3.037, 3.515, 12.582], [0.662, 1.818, 6.667], [0.393, 9.435, 6.06], [3.767, 2.085, 8.127], [6.037, 2.273, 5.595], [2.039, 2.406, 6.091], [8.977, 3.139, 7.865], [6.831, 1.205, 8.194], [1.896, 0.36, 10.933], [0.237, 0.528, 5.761], [6.647, 10.227, 7.573], [4.456, 2.57, 5.454], [3.451, 2.866, 6.71], [8.691, 8.838, 11.542], [1.895, 8.942, 5.618], [1.44, 3.884, 12.203], [9.952, 2.892, 6.582], [6.951, 3.549, 5.084], [3.434, 4.455, 6.992], [9.718, 8.455, 5.466], [8.378, 7.651, 6.002], [5.109, 3.135, 10.293], [1.459, 3.58, 10.531], [3.227, 8.516, 6.473], [9.973, 9.099, 12.408], [0.621, 2.908, 13.147], [2.195, 0.036, 12.443], [3.613, 6.975, 6.145], [5.513, 3.779, 12.794], [4.207, 5.359, 11.08], [6.135, 9.835, 6.075], [8.674, 6.179, 9.772], [0.512, 7.299, 8.911], [6.047, 7.07, 10.313], [0.296, 9.447, 7.673], [5.799, 5.492, 6.45], [4.135, 4.719, 12.569], [1.479, 9.496, 10.124], [2.827, -0.075, 21.865], [6.662, 8.679, 21.386], [10.427, 8.902, 17.557], [1.459, -0.071, 23.338], [2.543, 6.969, 19.712], [10.664, 1.675, 22.966], [2.827, 6.925, 21.864], [10.664, 8.673, 22.968], [7.73, 5.203, 17.639], [8.877, 3.116, 15.873], [5.289, -0.075, 19.533], [7.799, 0.013, 19.752], [6.707, 6.928, 23.344], [9.008, 6.852, 17.917], [9.519, -0.075, 23.394], [6.397, 5.177, 19.25], [3.939, 1.675, 21.582], [11.658, 5.21, 19.252], [2.447, 1.657, 17.79], [4.971, 1.66, 17.728], [1.46, 6.928, 23.339], [9.519, 3.426, 23.392], [5.412, 8.674, 22.969], [8.076, 6.925, 21.87], [2.478, 5.209, 17.765], [1.412, 5.181, 21.381], [3.839, -0.035, 18.056], [9.187, 1.675, 21.582], [5.01, 8.661, 17.756], [10.538, -0.114, 19.59], [9.148, 3.527, 18.001], [2.827, 3.425, 21.865], [6.397, 8.653, 19.275], [9.518, 6.924, 23.395], [6.708, -0.073, 23.343], [9.188, 5.176, 21.581], [3.703, 3.54, 15.911], [6.338, 1.676, 19.265], [9.19, 8.674, 21.582], [6.708, 3.427, 23.344], [5.411, 5.175, 22.97], [11.44, 8.913, 15.057], [2.526, 3.441, 19.693], [5.412, 1.674, 22.971], [9.077, -0.075, 18.195], [7.883, 8.676, 17.904], [1.413, 8.68, 21.382], [6.661, 5.18, 21.387], [5.288, 6.904, 19.554], [1.459, 3.426, 23.337], [4.267, 3.426, 23.392], [10.288, 5.151, 17.602], [6.286, 2.348, 15.243], [11.636, 1.714, 19.286], [7.816, 6.842, 19.683], [8.076, -0.076, 21.871], [3.48, 8.554, 13.713], [10.517, 7.004, 19.304], [5.031, 5.237, 17.674], [4.267, -0.075, 23.393], [3.833, 6.922, 18.087], [1.412, 1.68, 21.38], [3.94, 8.676, 21.578], [2.571, -0.098, 19.711], [10.663, 5.175, 22.967], [8.076, 3.426, 21.87], [6.661, 1.68, 21.386], [3.762, 3.382, 17.928], [3.462, 7.025, 16.001], [4.266, 6.925, 23.392], [11.716, 8.708, 19.275], [3.939, 5.176, 21.58], [2.496, 8.714, 17.7], [2.912, 8.696, 15.401], [3.661, 10.322, 15.891], [5.276, 3.443, 19.45], [7.945, 7.398, 11.937], [7.869, 1.642, 15.61], [4.928, 9.376, 11.612], [10.526, 3.504, 19.505], [7.113, 4.803, 11.113], [7.339, 2.237, 11.522], [1.566, 7.751, 12.19], [7.587, 1.34, 17.538], [9.309, 7.413, 15.881], [2.005, 5.056, 15.21], [10.117, 1.694, 17.851], [5.767, 4.863, 15.411], [3.999, 1.736, 14.31], [7.816, 3.358, 19.576], [10.635, 0.651, 13.606]]}, "run_times": ["melt and quench of 2 cells with the learned potential PET-MAD, 64 runs (163 atoms): 3,030 to 8,620 s each on 4 vCPUs (AMD EPYC, Intel Xeon).", "r²SCAN relaxation, 128 runs (163 atoms): 146 to 1,236 s each on 16 vCPUs (AMD EPYC, Intel Xeon).", "HSE06 single point, 4 runs (163 atoms): 432 to 804 s each on 16 vCPUs (AMD EPYC)."]}